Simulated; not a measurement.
{"step": "CH2NC* → CHNC* + H*", "face": "δ-Ni₂Si(100)", "about": "Part of a network of reactions for the thermal atomic layer deposition of Ni2Si on itself. The slab was cut from the crystal at rev-vdW-DF2's lattice (a = 5.016, b = 3.715, c = 7.040 Å), and is 6.9 Å thick, with its lowest 44% of atoms held and Ni outermost. In rev-vdW-DF2 it had the lowest surface energy, by only 1 to 3%, of 57 endings of 9 low-index faces that aren't polar, each in its smallest cell, at chemical potentials midway between those of the film's equilibria with its two neighbouring solids. In rev-vdW-DF2's tests of this slab with Cl, CO and an adatom, a finer k-mesh than the energies' moved an energy of adsorption by up to 0.007 eV (0.5%), a wider cell (where the site was the same) by 0.009 eV (0.7%), and more held layers by 0.07 eV (5.0%), where the percentages are of those energies' mean size. The film is taken to be this form of the crystal, though it may grow in another, or be amorphous.", "method": "Plane-wave PAW DFT in our DFT code. rev-vdW-DF2 made the structures and vibrations, from starts that learned potentials proposed, and r²SCAN+rVV10, optB88-vdW and RPBE are single points on those structures. optB88-vdW is close kin to rev-vdW-DF2, so their agreement shows little, and RPBE has no dispersion, so it binds large fragments too weakly. A star marks what is adsorbed. Each fragment is alone in its cell on a clean face, where a film that grows is crowded and rough. Energies are electronic, with no zero-point energy unless they say so. The slab is Ni48Si24, with its lowest 32 atoms held, in a cell of 1.05 nm² by 22.5 Å, with a dipole correction. Its k-mesh is 2×2 shifted for structures and 3×3 for energies, which are extrapolated from a Gaussian smearing of 0.2 eV. Each energy had a search for lower electronic states. rev-vdW-DF2's also tested for a magnet, and the other methods have spin only where it found one. Wavenumbers are with the slab held still, so by the reduced mass the stretch of a bond to one of its atoms is too low, by up to about half where that atom is much the lighter. Reactants and products are each at their lowest found, and apart, from runs that aren't among those timed here. Atoms count as bonded within 1.22 times the sum of their covalent radii plus 0.1 Å, and hollows of different stacking aren't told apart.", "search": "The learned potential PET-MAD began 18 scans and 40 guesses with the bonds half made, and refined the lowest, which it also tried at 24 other places. Another learned potential climbed from 32 copies of the lowest tops. DFT tried 3 of the lowest paths, and a lower one may exist. Moves between sites and conformers are taken to be faster than the step. One calculator jumped between all these structures, which is the likely cause of any warning on its trajectory's energy.", "known_errors": ["Against 15 barriers of small molecules on Ru, Rh, Ir and NiAl, derived from measurements (three are those of functionals that match molecular beams, one of them RPBE), the mean absolute error was 0.41 eV (46% of the mean size) in rev-vdW-DF2, 0.50 (55%) in r²SCAN+rVV10, 0.35 (39%) in optB88-vdW and 0.16 (18%) in RPBE. On average rev-vdW-DF2 put the 7 from the gas 0.56 eV (77%) too low, the 5 splittings on the surface 0.29 eV (31%) too low and the 3 recombinations 0.28 eV (22%) too high. In rev-vdW-DF2, 29 differences between them of over 0.2 eV (0.87 on average) were 58% off, and 86% had the right sign. So rev-vdW-DF2 missed our pass mark (0.2 eV and 25%, with differences under 50% off and 85% right in sign). RPBE met it. Trends between faces are barely tested. No measured case had a halogen, a precursor or a large ligand, or was on Mo or a silicide.", "A random 162 steps were searched again on PET-MAD alone, about three times as hard and from another seed. In rev-vdW-DF2 its top was over 0.1 eV lower (about 14% of a typical barrier) in 24, and that much higher in 11. Only 10 of the lower ones were converged saddles that lead to the products, and those were at most 0.5 eV lower.", "As a test of the program alone, VASP made r²SCAN+rVV10 single points on the same structures for 1099 steps of smaller fragments without spin. Its barriers differed from our DFT code's by a mean 0.004 eV (0.6% of their mean size), and by at most 0.03."], "outcome": "The top is a saddle that was converged on DFT's forces, with a negative curvature along its mode. DFT relaxations from its two sides gave the structures before and after it. Those could stop at 0.05 eV/Å, so either may be a shelf and no true minimum.", "top_above_the_reactants_eV": {"rev-vdW-DF2": 0.74, "r²SCAN+rVV10": 0.83, "optB88-vdW": 0.87, "RPBE": 0.9, "range": "0.16 eV, 19% of their mean size (0.13 eV without RPBE)"}, "reaction_energy_eV": {"rev-vdW-DF2": 0.46, "r²SCAN+rVV10": 0.54, "optB88-vdW": 0.6, "RPBE": 0.56, "range": "0.14 eV, 26% of their mean size (0.14 eV without RPBE)", "signs": "agree"}, "rates": {"about": "By transition-state theory, at kT/h over the highest in free energy of the top and the two sides, with no tunnelling, diffusion or count of equivalent paths. Where two fragments meet, a constant is per site, and is to be multiplied by both coverages. The adsorbate's atoms vibrate harmonically on a rigid slab, with imaginary modes and those under 50 cm⁻¹ raised to that, which understates the entropy of what is loosely bound.", "°C": [200, 300, 400], "forward": {"rev-vdW-DF2_zero_point_change_to_the_top_eV": -0.15, "rev-vdW-DF2_prefactor_over_the_top_at_300_°C_per_s": "2.2e+12", "log10_rate_constant_per_s": {"rev-vdW-DF2": [6.0, 7.2, 8.0], "r²SCAN+rVV10": [5.1, 6.4, 7.3], "optB88-vdW": [4.7, 6.0, 7.0], "RPBE": [4.3, 5.8, 6.8], "range": [1.7, 1.4, 1.2], "range_without_RPBE": [1.3, 1.2, 1.0]}}, "backward": {"rev-vdW-DF2_zero_point_change_to_the_top_eV": 0.0, "rev-vdW-DF2_prefactor_over_the_top_at_300_°C_per_s": "7.9e+12", "log10_rate_constant_per_s": {"rev-vdW-DF2": [9.9, 10.4, 10.8], "r²SCAN+rVV10": [9.8, 10.4, 10.8], "optB88-vdW": [9.9, 10.5, 10.9], "RPBE": [9.2, 9.9, 10.4], "range": [0.7, 0.6, 0.5], "range_without_RPBE": [0.1, 0.1, 0.1]}}}, "in_rev-vdW-DF2": {"apart": {"CH2NC*": "C to 1 Ni (×2)", "CHNC*": "C to 2 Ni (×2)", "H*": "H to 2 Ni"}, "along_the_path": {"before": {"eV_against_the_top_on_the_structures_mesh": -0.4, "parting_C3–H5_Å": 1.17, "bonded": "C to 2 Ni (×2); H to 1 Ni"}, "top": {"eV_against_the_top_on_the_structures_mesh": 0.0, "parting_C3–H5_Å": 1.78, "bonded": "C to 2 Ni (×2); H to 1 Ni"}, "after": {"eV_against_the_top_on_the_structures_mesh": -0.25, "parting_C3–H5_Å": 2.92, "bonded": "C to 2 Ni (×2); H to 1 Ni and 1 Si"}}, "at_the_top": {"bonds_to_the_slab_Å": {"C1–Ni(s)": [1.89, 1.94], "C3–Ni(s)": [1.99, 2.07], "H5–Ni(s)": [1.49]}, "own_bonds_Å": {"C1–N2": 1.24, "N2–C3": 1.36, "C3–H4": 1.1}, "bader_charge_e": -0.66, "bader_charges_e": {"C1": 0.41, "N2": -1.3, "C3": 0.24, "H4": 0.07, "H5": -0.07}, "work_function_eV": {"clean": 4.95, "with_it": 5.04}, "d_band_centre_of_the_bonded_atoms_when_clean_eV": -1.48, "largest_move_of_a_slab_atom_Å": 0.59, "wavenumbers_cm-1": "607i 207 230 269 355 371 394 462 533 861 1073 1200 1631 1875 3023", "structure_Å": "C1 0.00 0.00 1.07; N2 -0.66 0.86 1.66; C3 -1.72 1.67 1.37; H4 -2.01 2.32 2.20; H5 -3.10 0.56 1.51; Ni(s) 1.29 0.20 -0.37; Ni(s) -0.34 -1.57 0.08; Ni(s) -1.39 2.71 -0.39; Ni(s) -3.07 0.99 0.08"}}, "run_times": ["a search for a fragment's poses with the learned potential PET-MAD (77 atoms): 449 s on 16 vCPUs (Intel Xeon).", "a search for a step's saddles with the learned potential PET-MAD (77 atoms): 384 s on 16 vCPUs (Intel Xeon).", "rev-vdW-DF2 search for a saddle and its ends in our DFT code, with the learned potential PET-MAD choosing the steps (77 atoms): 1,244 s on 16 vCPUs (Intel Xeon).", "rev-vdW-DF2 relaxation of a slab in our DFT code (72 atoms): 23 s on 16 vCPUs (AMD EPYC).", "rev-vdW-DF2 single point on a slab in our DFT code, with a search for lower electronic states, 3 runs (72 to 77 atoms): 21 to 236 s each on 16 vCPUs (AMD EPYC).", "r²SCAN+rVV10 single point on a slab in our DFT code, with a search for lower electronic states, 2 runs (72 to 77 atoms): 89 to 131 s each on 16 vCPUs (AMD EPYC).", "optB88-vdW single point on a slab in our DFT code, with a search for lower electronic states, 2 runs (72 to 77 atoms): 32 to 74 s each on 16 vCPUs (AMD EPYC).", "RPBE single point on a slab in our DFT code, with a search for lower electronic states, 2 runs (72 to 77 atoms): 26 to 27 s each on 16 vCPUs (AMD EPYC).", "searches for saddles and their ends with a learned potential, and not DFT (77 atoms): 7 s on one shared H100.", "rev-vdW-DF2 force constants of an adsorbate by finite differences in our DFT code (77 atoms): 1,412 s on 16 vCPUs (Intel Xeon)."]}